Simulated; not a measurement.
{"formula": "Sc2Pd2Au", "space_group": "C2/c", "property": "Mössbauer parameters", "of": {"nucleus": "197Au"}, "method": {"name": "r²SCAN", "program": "dft", "known_error": "Those of linear gold(I) were 11 to 38% too small, and those of square-planar gold(III) up to 1.9 mm/s off, most of all where the measured one is near zero."}, "notes": ["Spin–orbit coupling is left out, which can move the gradients at and beside Au. In our tests it moved some heavy elements' by next to nothing, and Bi's in Bi₂Se₃ by over half.", "The line was fitted to shifts from −1.47 to +2.45 mm/s, so one outside that range may be further off."], "structure": {"cell": {"a": 9.598, "b": 5.361, "c": 7.511, "beta": 111.76}, "sites": [["Sc", "8f", 0.1627, 0.147, 0.1487], ["Pd", "8f", 0.1229, 0.3692, 0.4785], ["Au", "4e", 0, 0.7835, 0.25]], "relaxed_in": "r²SCAN", "starting_structure": "a calculated one from the Alexandria database"}, "values": {"sites": {"Au": {"isomer_shift_mm_per_s": null, "quadrupole_splitting_mm_per_s": 1.61, "Vzz_1e21_V_per_m2": 14.7, "asymmetry": 0.44, "Vzz_axis": "at 73° to its shortest bond (to Sc)"}}}, "ground_state": {"method": "r²SCAN", "program": "dft", "energy_above_hull_meV_per_atom": 71, "magnetic_order": "none"}, "notes_on_the_results": {"notes": ["The parameters are for atoms at rest. Velocities are for the γ ray of 77.3 keV. The splitting has the sign of eQVzz, for the ground level's tabulated quadrupole moment Q of +547 mb (Stone, IAEA, INDC(NDS)-0833, 2021).", "At Au the isomer shift comes out as +5.40 mm/s.", "By Löwdin's projections in the DFT code, Au's d orbitals hold 9.60 electrons, and dxy + dx²−y² − (dxz + dyz)/2 − dz² is 0.00, with z along the axis of Vzz. These counts move charge from anions to cations, so they compare only between sites with like neighbours, and to about 0.03 electron. A positive imbalance makes Vzz more positive, but uneven p orbitals, which aren't counted, often outweigh it.", "The isomer shift is against a source in Pt, from the density at the nucleus by a straight line that is fitted to the measured shifts of 12 sites. It misses those by nearly a fifth of their range, so the shift isn't given as a value."]}, "run_times": {"this_property": ["r²SCAN single point with electric field gradients (10 atoms, 2,250 k-points): 97 s on 16 vCPUs (Intel Xeon).", "r²SCAN single point with electric field gradients on a coarser k-mesh as a check (10 atoms, 1,152 k-points): 3.9 min on 4 vCPUs (Intel Xeon).", "r²SCAN single point (10 atoms, 486 k-points): 21 s on 16 vCPUs (Intel Xeon).", "Together these used 47 vCPU-minutes."]}}